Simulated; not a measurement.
{"formula": "Cu3NbTe2Se2", "space_group": "Cmm2", "property": "lattice thermal conductivity", "of": {"temperature_K": 300}, "method": {"name": "the phonons' Boltzmann equation with three-phonon, four-phonon and isotope scattering, and wave-like tunnelling between branches, on forces from r²SCAN+rVV10", "program": "The DFT code, phono3py 4.13 and FourPhonon 1.3, with our own scripts for the force constants", "known_error": "In our test of r²SCAN near 300 K on 44 crystals that are bonded in three dimensions, it lay typically 13% above single crystals' measured values and 50% above polycrystals', and one in ten was off by a factor of 2."}, "notes": ["Te and Se are ordered here on sites with like surroundings, over which a real sample may mix them at random. The conductivity is the ordered model's. Scattering by disorder is left out, so the disordered alloy's may be several times lower, above all where it mixes unlike masses.", "The conductivity is a mean over directions, for the perfect lattice as it is at 0 K, whether or not that survives to this temperature.", "The force constants were fitted to the forces in 178 randomly displaced supercells, with Born charges found by perturbation theory with r²SCAN.", "The strongest bonds set the cubic forces' share, which says little of a loosely held atom.", "The carriers' medians are weighted by the heat that each mode carries, and that of the free path needn't be the product of the other two. These medians follow whichever modes still carry the heat, so more scattering can raise them.", "Branches are counted from the lowest at each wavevector.", "The phonons' mesh has 1,386 wavevectors, and a listed mode's share of the heat is that of all its equivalent wavevectors together. The modes nearest Γ also stand for the longer waves that the mesh misses, so their shares, and those of the lowest frequencies, depend on the mesh.", "Tunnelling between branches is in the conductivity, and is left out of the shares of the heat and of the medians.", "The grains' walls are taken to scatter every phonon. The values by axis within one grain include tunnelling.", "An element's sites are numbered in the order in which the structure lists them.", "Wavevectors q are in the reciprocal axes of the conventional cell.", "The values leave out spin–orbit coupling.", "The remaining notes are on the crystal's structure and ground state.", "r²SCAN+rVV10 puts Cu's and Ag's filled d levels too high, so such a compound's gap is typically 0.6 to 1.1 eV too narrow, and can close."], "values": {"conductivity_W_per_m_K": 5.4, "conductivity_by_axis_W_per_m_K": {"a": 5.5, "b": 5.4, "c": 5.2}, "isotopically_pure_conductivity_W_per_m_K": 5.5, "conductivity_in_100_nm_grains_W_per_m_K": 2.8, "conductivity_by_axis_within_one_100_nm_grain_W_per_m_K": {"a": 3.0, "b": 2.9, "c": 2.7}, "frequency_below_which_heat_is_carried_in_100_nm_grains_cm-1": {"50%": 45, "90%": 80}, "percent_of_heat_by_the_lowest_three_branches_in_100_nm_grains": 78, "lattice_thermal_diffusivity_mm2_per_s": 3.3, "isochoric_heat_capacity_MJ_per_m3_K": 1.64, "heat_carriers": {"median_free_path_nm": 86, "median_speed_km_per_s": 1.8, "median_lifetime_ps": 41, "percent_of_heat_capacity_that_carries_half_the_heat": 1.0}, "frequency_below_which_heat_is_carried_cm-1": {"50%": 36, "90%": 67}, "percent_of_heat_by_frequency_cm-1": {"0 to 20": 24, "20 to 30": 16, "30 to 40": 17, "40 to 50": 17, "50 to 60": 11, "60 to 70": 6, "70 to 80": 3, "80 to 90": 0, "90 to 100": 1, "over 100": 5}, "percent_of_heat_by_branch": {"1": 25, "2": 29, "3": 33, "4": 4, "5": 2, "6": 1, "7 to 24": 5}, "modes_that_carry_the_most_heat": [{"branch": 3, "at": "q = (0, 1/7, 0)", "equivalent_wavevectors": 2, "frequency_cm-1": 19, "speed_km_per_s": 3.3, "lifetime_ps": 180, "percent_of_heat": 2.4}, {"branch": 3, "at": "q = (0, 0, 1/11)", "equivalent_wavevectors": 2, "frequency_cm-1": 19, "speed_km_per_s": 3.5, "lifetime_ps": 170, "percent_of_heat": 2.3}, {"branch": 3, "at": "q = (1/9, 0, 0)", "equivalent_wavevectors": 2, "frequency_cm-1": 17, "speed_km_per_s": 3.7, "lifetime_ps": 170, "percent_of_heat": 2.1}, {"branch": 3, "at": "q = (1/9, 0, 1/11)", "equivalent_wavevectors": 4, "frequency_cm-1": 24, "speed_km_per_s": 3.3, "lifetime_ps": 86, "percent_of_heat": 1.7}, {"branch": 3, "at": "q = (1/9, 1/7, 1/11)", "equivalent_wavevectors": 8, "frequency_cm-1": 30, "speed_km_per_s": 3.1, "lifetime_ps": 50, "percent_of_heat": 1.7}, {"branch": 1, "at": "q = (1/9, 1/7, 1/11)", "equivalent_wavevectors": 8, "frequency_cm-1": 18, "speed_km_per_s": 1.9, "lifetime_ps": 120, "percent_of_heat": 1.6}, {"branch": 3, "at": "q = (1/9, 1/7, 0)", "equivalent_wavevectors": 4, "frequency_cm-1": 26, "speed_km_per_s": 3.4, "lifetime_ps": 69, "percent_of_heat": 1.6}, {"branch": 2, "at": "q = (1/9, 1/7, 1/11)", "equivalent_wavevectors": 8, "frequency_cm-1": 19, "speed_km_per_s": 2.1, "lifetime_ps": 97, "percent_of_heat": 1.4}], "heat_capacity_weighted_anharmonic_linewidth_percent_of_frequency": 1.2, "cubic_forces_at_classical_thermal_displacements_percent_of_harmonic": 19, "four_phonon_percent_of_heat_carrying_phonons_scattering": 9, "tunnelling_percent_of_conductivity": 1}, "structure": {"cell": {"a": 8.076, "b": 8.251, "c": 5.742}, "sites": [["Cu", "2a", 0, 0, 0], ["Cu", "4c", 0.25, 0.25, 0.4865], ["Nb", "2a", 0, 0, 0.4936], ["Te", "4d", 0.2685, 0, 0.7588], ["Se", "4e", 0, 0.2421, 0.2472]], "relaxed_in": "r²SCAN+rVV10", "starting_structure": "a calculated one from the Materials Project"}, "ground_state": {"method": "r²SCAN+rVV10", "program": "dft", "energy_above_hull_meV_per_atom": 2, "magnetic_order": "none"}, "notes_on_the_results": {"notes": ["The conductivity would be 11% higher without four-phonon scattering, and 1% lower in the relaxation-time approximation.", "Our own correction for the longest sound waves, which phono3py's mesh samples poorly, gives 11% of the conductivity.", "By the fitted force constants, the lowest optical mode at Γ is 67 cm⁻¹, with 51% of its kinetic energy on Te and 40% on Cu (23% on Cu2 and 17% on Cu1); and the lowest mode of the waves that double the cell, at q = (1, 0, 1/2), is 37 cm⁻¹, with 55% of its kinetic energy on Te and 35% on Cu (19% on Cu1 and 16% on Cu2). Under 40 cm⁻¹ the fit can be off by tens of cm⁻¹, and can hide a weak instability. A mode can be low because its atoms are heavy, so these shares needn't show which atom is held most loosely.", "A separate calculation of its harmonic spectrum, by frozen waves, found no imaginary mode at its own wavevectors."]}, "run_times": {"this_property": ["Drawing of randomly displaced supercells: 2 s on 4 vCPUs (AMD EPYC).", "r²SCAN+rVV10 single point, 122 runs: from 9 s (40 atoms, 6 k-points) to 22 s (40 atoms, 16 k-points) on 16 vCPUs, summing to 26 min.", "r²SCAN+rVV10 single point, 60 runs: from 16 s (24 atoms, 2×2×2 k-mesh) to 39 s (24 atoms, 12 k-points) on 4 vCPUs, summing to 25 min.", "r²SCAN DFPT permittivity and Born charges with their ground state (8 atoms, 96 k-points, further k-points of its own for the field's response): 31 s on 16 vCPUs (AMD EPYC).", "phono3py and FourPhonon, phonon Boltzmann transport with three-phonon scattering and randomly sampled four-phonon processes, after a fit of force constants to given forces (8 atoms, 1,386 three-phonon q-points): 3.2 min on 16 vCPUs (AMD EPYC).", "Together these used 9.6 vCPU-hours."]}}